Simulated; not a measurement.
{"formula": "Ca2BeMnO5", "space_group": "Cmc2_1", "property": "relaxed structure and formation energy", "method": {"name": "r²SCAN+U (U = 1.7 eV on Mn)", "program": "dft", "known_error": "On oxides and halides with a U in our tests, it missed measured formation enthalpies by 0.03 eV per atom and volumes by 1% on average. Its competing phases and elements may have used any of our builds. Put on one zero, their energies agreed within 0.13 meV per atom in nine of ten, but about one magnetic run in fifty ended in another state."}, "notes": ["A learned potential took the relaxation's first steps, and DFT finished it. No distortion of lower symmetry was looked for, except any that an order of spins or orbitals brings, so the crystal may be unstable against one.", "The hull is built from a list of measured and predicted phases of these elements, in the same method. Most of those were relaxed by a learned potential and then loosely by DFT, which in a few left the potential's cell as it was.", "The energies of the metals with a U, and of O₂, F₂ and Cl₂, each have a shift that is fitted to measured formation enthalpies.", "A label such as Ca1 counts that element's sites, in the structure's order.", "The formation energy is relative to fcc Ca, hcp Be, Mn's fitted energy and O₂'s fitted energy.", "Our list of phases has no other structure of this formula, so none was compared.", "In our tests on oxides, the gap in r²SCAN with a U missed measured ones by 0.5 eV on average, and was about as often too wide as too narrow.", "r²SCAN+U can choose the wrong magnetic order, or give one to a crystal that really has none."], "structure": {"cell": {"a": 2.999, "b": 13.004, "c": 9.825}, "sites": [["Ca", "4a", 0, 0.0965, 0], ["Ca", "4a", 0, 0.129, 0.3485], ["Be", "4a", 0, 0.44, 0.2364], ["Mn", "4a", 0, 0.2062, 0.643], ["O", "4a", 0, 0.0568, 0.6519], ["O", "4a", 0, 0.2867, 0.0146], ["O", "4a", 0, 0.3103, 0.2683], ["O", "4a", 0, 0.3464, 0.6646], ["O", "4a", 0, 0.4972, 0.3756]], "relaxed_in": "r²SCAN+U (U = 1.7 eV on Mn)", "before_relaxation": {"source": "a calculated one from the Alexandria database", "space_group": "Cmc2_1", "cell": {"a": 3.045, "b": 13.091, "c": 10.04}, "sites": [["Ca", "4a", 0, 0.093, 0], ["Ca", "4a", 0, 0.1292, 0.3407], ["Be", "4a", 0, 0.4386, 0.2344], ["Mn", "4a", 0, 0.2062, 0.6358], ["O", "4a", 0, 0.0559, 0.6503], ["O", "4a", 0, 0.2858, 0.0073], ["O", "4a", 0, 0.3096, 0.2603], ["O", "4a", 0, 0.3485, 0.6595], ["O", "4a", 0, 0.4964, 0.3715]]}}, "values": {"formation_energy_eV_per_atom": -2.777, "energy_above_hull_meV_per_atom": 66, "band_gap_eV": 1.72, "gap_is_direct": false, "least_direct_gap_eV": 2.11, "density_g_per_cm3": 3.88, "volume_Å3_per_atom": 10.64, "magnetic_order": "ferromagnetic", "kind_of_order_is_decided_in_this_method": true, "net_moment_μB_per_formula_unit": 3.0, "dimensions_of_bonding": 3, "is_polar": true, "nearest_neighbours_Å": {"Be–O": 1.56, "Mn–O": 1.84, "Ca–O": 2.29}, "neighbours": {"Ca1": "8 O (6 at 2.29 to 2.49 and 2 at 2.98 Å) [1 more O at 3.46 Å]", "Ca2": "7 O at 2.29 to 2.49 Å [2 more O at 3.09 to 3.13 Å]", "Be": "4 O (1 at 1.56, 2 at 1.71 and 1 at 1.72 Å) [BeO₄, with angles of 96, 108, 114 and 122°]", "Mn": "6 O (1 at 1.84, 3 at 1.95 and 2 at 1.96 Å) [MnO₆ octahedron, angles 80 to 100°]", "O1": "2 Be at 1.71 Å (122° apart), 1 Mn at 1.95 Å and 1 Ca at 2.49 Å", "O2": "2 Mn at 1.96 Å (100° apart) and 3 Ca (2 at 2.47 and 1 at 2.48 Å)", "O3": "1 Be at 1.72 Å, 2 Mn at 1.95 Å and 3 Ca (1 at 2.49 and 2 at 2.98 Å)", "O4": "1 Mn at 1.84 Å and 4 Ca (2 at 2.33 and 2 at 2.37 Å)", "O5": "1 Be at 1.56 Å and 4 Ca at 2.29 Å"}, "shortest_distances_of_other_pairs_Å": {"Be–Mn": 2.59, "Ca–Ca": 3.0, "Be–Be": 3.0, "Mn–Mn": 3.0, "Ca–Be": 3.03, "Ca–Mn": 3.06}, "lowest_mixture_of_other_formulas": [{"formula": "Ca2MnO4", "space_group": "I4_1/acd", "share_of_atoms": 0.778, "formation_energy_eV_per_atom": -2.784, "structure_is_from": "the Materials Project"}, {"formula": "BeO", "space_group": "P6_3mc", "share_of_atoms": 0.222, "formation_energy_eV_per_atom": -3.052, "structure_is_from": "the Materials Project"}], "energy_above_that_mixture_meV_per_atom": 66}, "notes_on_the_results": {"notes": ["Through its 8 O, Ca1 shares faces with 2 Ca, edges with 4 Ca, 2 Be and 3 Mn, and corners with 4 Ca, 2 Be and 3 Mn. Through its 7 O, Ca2 shares faces with 2 Ca, edges with 4 Ca and 3 Mn, and corners with 4 Ca, 3 Be and 2 Mn. Through its 4 O, Be shares edges with 2 Ca and 2 Mn, and corners with 5 Ca and 2 Be (Be–O–Be 122°). Through its 6 O, Mn shares edges with 6 Ca, 2 Be and 2 Mn, and corners with 5 Ca.", "Occupations of the d shells' natural orbitals, out of 1 for each spin, with U = 1.7 eV on Mn: Mn, majority 1.00 × 2, 0.99, 0.52, 0.49 and minority 0.33, 0.30, 0.14 × 2, 0.09.", "The band gap is indirect, from the zone-boundary point k = (0, 1, 0) to a point near k = (0.32, 1, 0). Both edges of the gap belong to the majority spin. The least direct gap within one spin lies at a point near k = (0.31, 1, 0). Here k is in the reciprocal axes of the conventional cell."]}, "run_times": {"relaxation_and_ground_state": ["The learned potential PET-OMat, first guess at the structure, which DFT may not use (18 atoms): 9 s on 4 vCPUs (Intel Xeon).", "r²SCAN+U single point, 6 runs (18 atoms): from 21 s (81 k-points, light settings) to 48 s (81 k-points, spin-polarised) on 4 vCPUs (Intel Xeon), summing to 3.5 min.", "r²SCAN+U single point, 14 runs (spin-polarised): from 9 s (18 atoms, 81 k-points, light settings) to 60 s (72 atoms, 36 k-points, light settings) on 16 vCPUs (Intel Xeon), summing to 6.3 min.", "r²SCAN+U relaxation (18 atoms, 81 k-points, spin-polarised, 7 steps): 25 s on 16 vCPUs (Intel Xeon).", "r²SCAN+U single point with band energies, 2 runs (18 atoms, 240 k-points, spin-polarised): 35 s (bands at 11 k-points) and 56 s (bands at 99 k-points) on 16 vCPUs (Intel Xeon).", "Together these used 2.4 vCPU-hours."]}}